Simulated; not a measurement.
{"formula": "TlZnAsO4", "space_group": "P2_1", "property": "dielectric response", "method": {"name": "r²SCAN perturbation theory, at 0 K", "program": "dft", "known_error": "In our tests against measurements, in r²SCAN, electronic permittivities of main-group and closed-shell compounds were typically 4% too high (65 crystals), and static ones under 20 were 4% off (85, mostly measured at room temperature)."}, "notes": ["The indices and the reflectance, at normal incidence, hold well below the gap and above the vibrations, and the polarisability is by Clausius and Mossotti's relation. A single permittivity is a mean over directions, and the single index and the reflectance follow from the mean electronic permittivity. The principal indices are listed lowest first, and the birefringence is their spread.", "Tensors have x along a and y in the plane of a and b, and a Born tensor is that of the atom at its site's listed position, with a row for each direction of the field. An element's sites are numbered in the structure's order.", "The listed frequencies are harmonic, at Γ and transverse, with each degenerate set given once. Stability away from Γ wasn't calculated.", "The static permittivity is for a cell that keeps its shape, so it leaves out any part from a piezoelectric strain.", "The values leave out spin–orbit coupling.", "The remaining notes are on the crystal's structure and ground state.", "The gap in r²SCAN is typically 20 to 30% too narrow, by our tests.", "With spin–orbit coupling a gap in r²SCAN is usually too narrow, so it needn't be nearer the real one than the gap without."], "structure": {"cell": {"a": 8.949, "b": 5.645, "c": 8.924, "beta": 91.25}, "sites": [["Tl", "2a", 0.0023, 0, 0.3243], ["Tl", "2a", 0.4972, 0.9659, 0.1874], ["Zn", "2a", 0.172, 0.9521, 0.9268], ["Zn", "2a", 0.3218, 0.4826, 0.4012], ["As", "2a", 0.19, 0.4561, 0.0647], ["As", "2a", 0.313, 0.9817, 0.6009], ["O", "2a", 0.0209, 0.4902, 0.9776], ["O", "2a", 0.1713, 0.3922, 0.2483], ["O", "2a", 0.1799, 0.8779, 0.716], ["O", "2a", 0.2772, 0.2717, 0.5661], ["O", "2a", 0.2853, 0.2378, 0.9782], ["O", "2a", 0.2854, 0.7117, 0.0415], ["O", "2a", 0.3015, 0.8231, 0.44], ["O", "2a", 0.4821, 0.9533, 0.6875]], "relaxed_in": "r²SCAN", "starting_structure": "a calculated one from the Materials Project"}, "values": {"static_permittivity": 12.8, "electronic_permittivity": 3.54, "ionic_permittivity": 9.26, "refractive_index": 1.88, "principal_refractive_indices": [1.877, 1.883, 1.885], "birefringence": 0.007, "reflectance_below_the_gap": 0.094, "electronic_polarisability_Å3_per_formula_unit": 12.3, "static_permittivity_tensor": [[13.0, 0, 0.2], [0, 15.4, 0], [0.2, 0, 10.0]], "electronic_permittivity_tensor": [[3.54, 0, 0.01], [0, 3.55, 0], [0.01, 0, 3.53]], "born_charges_e": [{"site": "Tl1", "mean": 1.76, "tensor": [[1.9, -0.02, 0.13], [0.02, 1.74, -0.24], [0.02, -0.28, 1.64]]}, {"site": "Tl2", "mean": 1.79, "tensor": [[1.85, 0.05, -0.01], [0.04, 1.85, 0.04], [-0.06, 0.05, 1.66]]}, {"site": "Zn1", "mean": 2.19, "tensor": [[2.08, -0.05, -0.31], [-0.05, 2.31, -0.05], [0.01, 0.1, 2.18]]}, {"site": "Zn2", "mean": 2.27, "tensor": [[2.19, 0.01, -0.08], [0.05, 2.39, -0.2], [0.17, 0.13, 2.23]]}, {"site": "As1", "mean": 3.47, "tensor": [[3.44, -0.11, 0.07], [-0.18, 3.56, -0.1], [0.05, -0.08, 3.43]]}, {"site": "As2", "mean": 3.49, "tensor": [[3.42, 0.03, 0.09], [-0.03, 3.53, 0.06], [-0.05, -0.1, 3.52]]}, {"site": "O1", "mean": -1.88, "tensor": [[-2.46, 0.06, -0.35], [0.05, -1.24, 0.18], [-0.41, 0.09, -1.93]]}, {"site": "O2", "mean": -1.86, "tensor": [[-1.49, -0.3, -0.13], [-0.23, -1.53, 0.31], [-0.18, 0.24, -2.57]]}, {"site": "O3", "mean": -1.88, "tensor": [[-1.89, -0.53, 0.63], [-0.48, -1.61, 0.17], [0.6, 0.16, -2.13]]}, {"site": "O4", "mean": -1.91, "tensor": [[-1.52, 0.09, -0.01], [0.24, -2.6, 0.38], [-0.08, 0.34, -1.61]]}, {"site": "O5", "mean": -1.86, "tensor": [[-1.79, 0.09, 0.25], [0.15, -2.26, -0.24], [0.25, -0.23, -1.54]]}, {"site": "O6", "mean": -1.88, "tensor": [[-1.77, -0.48, -0.05], [-0.36, -2.44, 0.14], [-0.12, 0.1, -1.43]]}, {"site": "O7", "mean": -1.87, "tensor": [[-1.51, 0.14, 0.05], [0.14, -1.98, -0.55], [0.05, -0.55, -2.11]]}, {"site": "O8", "mean": -1.84, "tensor": [[-2.46, 0.09, -0.27], [0.04, -1.72, 0.11], [-0.25, 0.12, -1.34]]}], "infrared_active_frequencies_cm-1": [33, 34, 35, 39, 41, 43, 46, 48, 52, 54, 55, 56, 60, 62, 65, 74, 83, 85, 94, 95, 102, 107, 118, 120, 124, 127, 131, 143, 156, 159, 179, 189, 197, 198, 209, 219, 223, 233, 234, 254, 261, 268, 281, 295, 304, 315, 325, 335, 358, 365, 378, 390, 394, 413, 422, 427, 433, 440, 446, 456, 476, 480, 481, 492, 517, 786, 787, 795, 797, 798, 803, 804, 808, 819, 823, 825, 833, 835, 837, 849, 867], "permittivity_that_each_adds": [0.17, 0.09, 0.48, 0.09, 0.22, 0.03, 0.06, 0.02, 0.27, 0.04, 0.89, 1.58, 0.01, 0.56, 0.79, 0.24, 0.12, 0.06, 0.02, 0.05, 0.37, 0.07, 0.04, 0.01, 0.12, 0.1, 0.02, 0.24, 0.09, 0.0, 0.05, 0.05, 0.04, 0.19, 0.25, 0.11, 0.21, 0.03, 0.0, 0.06, 0.05, 0.0, 0.01, 0.0, 0.04, 0.03, 0.01, 0.04, 0.02, 0.07, 0.1, 0.09, 0.01, 0.0, 0.01, 0.03, 0.03, 0.01, 0.06, 0.04, 0.1, 0.1, 0.02, 0.07, 0.0, 0.07, 0.01, 0.11, 0.06, 0.0, 0.07, 0.03, 0.07, 0.0, 0.0, 0.0, 0.0, 0.0, 0.0, 0.0, 0.01], "other_optical_frequencies_cm-1": [], "highest_polar_longitudinal_frequency_cm-1": 881}, "ground_state": {"method": "r²SCAN", "program": "dft", "energy_above_hull_meV_per_atom": 0, "magnetic_order": "none"}, "notes_on_the_results": {"notes": ["Of the 9.26 that the ions add to the mean permittivity, 1.58 comes from the vibration at 56 cm⁻¹ (kinetic energy 33% Tl, 31% O, 19% Zn and 17% As), 0.89 from that at 55 cm⁻¹ (35% Tl, 26% O, 21% Zn and 19% As) and 0.79 from that at 65 cm⁻¹ (49% Tl, 18% Zn, 17% O and 17% As). The lowest vibration that adds 0.1 or more is at 33 cm⁻¹ (93% Tl), and adds 0.17. The polar vibrations' mean frequency, weighted by what each adds and taken over inverse squares, is 63 cm⁻¹.", "The lowest optical vibration's kinetic energy is 93% Tl, and the highest one's 82% O and 18% As."]}, "run_times": {"this_property": ["r²SCAN DFPT Γ-point phonons, permittivity and Born charges with their ground state (28 atoms, 24 k-points, further k-points of its own for the field's response): 3.2 min on 16 vCPUs (Intel Xeon)."]}}